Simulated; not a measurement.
{"formula": "Y4GeTe4", "space_group": "C2/m", "property": "point defect", "of": {"defect": "Te vacancy", "site": ["Te", "4i", 0.3987, 0, 0.5952]}, "method": {"name": "r²SCAN+rVV10 supercell at one k-point, searched from several starting structures in PBEsol, corrected for its size, and set against HSE06's band edges", "program": "VASP 6.6.1, with our DFT code for the band edges and the permittivity, and pydefect 0.10.1 for the correction", "known_error": "Seven anion vacancies' levels were 0.6 eV from measured ones on average; formation energies were 0.5 eV off for Schottky and Frenkel pairs, nearly all in halides, and a like calculation of neutral oxygen vacancies was 0.8 eV off; those tests had no host whose gap r²SCAN closes."}, "caution": "Some of these results are doubtful; see the notes after them.", "structure": {"cell": {"a": 14.326, "b": 4.29, "c": 10.53, "beta": 120.02}, "sites": [["Y", "4i", 0.1922, 0, 0.2917], ["Y", "4i", 0.4102, 0, 0.0944], ["Ge", "2a", 0, 0, 0], ["Te", "4i", 0.1945, 0, 0.7979], ["Te", "4i", 0.3987, 0, 0.5952]], "relaxed_in": "r²SCAN+rVV10", "starting_structure": "a guess, made by putting other elements into another crystal's structure, and relaxing or resizing it with learned potentials"}, "values": {"host_band_gap_eV": 0.17, "stable_charges": [2, 1, 0], "further_charges_may_be_stable": true, "transition_levels": [{"charges": "+2/+1", "above_valence_band_eV": 0.14, "below_conduction_band_eV": 0.03, "kind": "shallow donor"}, {"charges": "+1/0", "above_valence_band_eV": 0.17, "below_conduction_band_eV": 0.01, "kind": "shallow donor"}], "formation_energy_with_fermi_level_at_valence_band_top_eV": {"+2": 1.56, "+1": 1.71, "0": 1.87}, "formation_energy_with_fermi_level_in_mid_gap_eV": 1.74, "growth_for_these_energies": {"favours_the_defect": "most", "chemical_potentials_from_elements_at_0_K_eV": {"Te": -1.62}, "in_equilibrium_with": ["solid Y₅GeTe₅ from Alexandria", "solid Y₃GeTe₂ (structure by analogy)"]}, "opposite_growth": {"chemical_potentials_from_elements_at_0_K_eV": {"Te": -1.32}, "in_equilibrium_with": ["elemental Ge", "solid Y₂Te₃ from the Materials Project"], "adds_to_formation_energy_eV": 0.3}}, "ground_state": {"method": "r²SCAN+rVV10", "program": "our DFT code", "energy_above_hull_meV_per_atom": 0, "magnetic_order": "none"}, "notes_on_the_results": {"notes": ["Charges from +2 to 0 were calculated, in a supercell of 54 atoms whose images lie 11.3 Å apart. There, at one mean-value k-point, away from Γ, VASP relaxed six defect structures with PBEsol, and then, with r²SCAN+rVV10, the best at each charge that the defect held. A relaxation stops, often at its first step in the second functional, once it is predicted to gain under 4 meV more in the first or 8 meV in the second, and that gain is counted. One that runs out of steps may have up to 50 meV left. The size correction (after Kumagai and Oba) uses a static permittivity of 17 to 24 by axis, from our DFT code's perturbation theory with r²SCAN. That functional gives this crystal next to no gap, so the permittivity is a rough one, from a coarse k-mesh that avoids the points of high symmetry. Of two sites it is on the one that is lowest at a charge of +2, by 0.35 eV in PBEsol. Its other charges were started only there, and on another site its levels may differ.", "Aligned by the mean electrostatic potential, HSE06's valence-band top lies 0.13 eV below r²SCAN+rVV10's, and its conduction-band bottom 0.05 eV above r²SCAN+rVV10's, whose gap is 0.00 eV with the supercell's settings. Since its bands meet or nearly do, r²SCAN+rVV10's edges needn't be the same states as HSE06's, so whatever rests on them is rough. Spin–orbit coupling is left out, and may narrow that gap by up to a few tenths of an eV. Unless it is said below, a deep level stays put while those edges move, so its depth changes by that edge's shift.", "The level (+2/+1) is shallow: no deeper state of its electron was found by a search that began in PBEsol, and a hydrogen-like model with a calculated band mass of 0.25 free-electron masses binds it by roughly 0.032 eV. The level (+1/0) is shallow: no deeper state of its electron was found by a search that began in PBEsol, and a hydrogen-like model with a calculated band mass of 0.25 free-electron masses binds it by under 0.01 eV.", "At a charge of +2, its 4 nearest Y (at first 3.04 to 3.08 Å away) move about 0.2 Å outwards.", "No run was made at a negative charge, since the search stops where PBEsol shows no level of the defect's own for more electrons, so such a state isn't ruled out.", "With so narrow a gap in r²SCAN the bands are far from parabolic, so the band mass is rough, and so is a shallow level's depth.", "The remaining notes are on the crystal's structure and ground state.", "The ground state's bands, in r²SCAN+rVV10, touch or overlap only slightly, and that functional can close a real gap."]}, "run_times": {"this_property": ["Our DFT code, r²SCAN single point (9 atoms, 36 k-points): 16 s on 4 vCPUs (Intel Xeon).", "Our DFT code, r²SCAN single point (9 atoms, 300 k-points): 16 s on 16 vCPUs (Intel Xeon).", "Our DFT code, r²SCAN single point with band energies, 2 runs (9 atoms, 180 k-points): 9 s (bands at 27 k-points) and 21 s (bands at 233 k-points) on 16 vCPUs.", "Our DFT code, r²SCAN single point with band energies (9 atoms, 81 k-points, bands at 4 k-points): 22 s on 4 vCPUs (Intel Xeon).", "Our DFT code, HSE06 single point with band energies, 2 runs (9 atoms, 81 k-points, bands at 5 k-points): 3.5 to 4.8 min each on 16 vCPUs.", "Our DFT code, r²SCAN DFPT permittivity and Born charges with their ground state (9 atoms, 30 k-points): 2.5 min on 16 vCPUs (Intel Xeon).", "Our DFT code, r²SCAN DFPT Γ-point phonons with their ground state (9 atoms, 30 k-points): 4.7 min on 16 vCPUs (AMD EPYC).", "pydefect, finite-size charge corrections, 5 runs: 1 to 3 s each on 4 vCPUs, summing to 9 s.", "Its runs, timed or not, include those on the perfect crystal, and any on an element, but not those behind its hull of competing phases."]}}